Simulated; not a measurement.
{"formula": "BeGeSb2", "space_group": "I-42d", "property": "quasiparticle band gap", "method": {"name": "G₀W₀ from HSE06, without phonons or spin–orbit coupling", "program": "dft", "known_error": "In our tests on six crystals whose gaps in r²SCAN are too narrow to start from, G₀W₀ from HSE06 without spin–orbit coupling was 0.1 to 0.5 eV wider than the measured gap."}, "notes": ["Spin–orbit coupling on Sb can narrow the gap by tenths of an eV or more where its p or d states form a band edge, above all a degenerate one.", "The DFT code gives the quasiparticle levels, and our own scripts extrapolate them in plane waves and k-points and interpolate them onto a denser mesh of k-points.", "Coordinates of k are in the reciprocal axes of the conventional cell."], "structure": {"cell": {"a": 5.845, "c": 11.744}, "sites": [["Be", "4a", 0, 0, 0], ["Ge", "4b", 0, 0, 0.5], ["Sb", "8d", 0.22, 0.25, 0.125]], "relaxed_in": "r²SCAN+rVV10", "starting_structure": "a calculated one from the Alexandria database"}, "values": {"band_gap_eV": 0.72, "gap_type": "indirect", "valence_top_at": "Γ", "conduction_bottom_at": "near k = (0, 0, 0.89)", "least_direct_gap_eV": 1.14, "least_direct_gap_at": "Γ", "numerical_error_eV": 0.06, "quasiparticle_weight_at_valence_top": 0.79, "quasiparticle_weight_at_conduction_bottom": 0.8, "gap_between_the_same_states_in_HSE06_eV": 0.51, "gap_between_the_same_states_with_bare_exchange_eV": 4.3, "band_gap_with_spin_orbit_eV": null}, "ground_state": {"method": "r²SCAN+rVV10", "program": "dft", "energy_above_hull_meV_per_atom": 15, "band_gap_eV": 0.17, "band_gap_with_spin_orbit_eV": 0.0, "magnetic_order": "none"}, "notes_on_the_results": {"notes": ["On 256 k-points, with the screening and the empty bands cut off at 100 eV, G₀W₀'s gap is an unconverged 0.63 eV. Extrapolating the mesh, from 32 and 256 points, changes that by +0.01 eV. Extrapolating the basis, by runs with harder PAW files and cutoffs of up to 260 eV on a coarser mesh, and by a remainder that is fitted to higher cutoffs in small cells, changes it by +0.09 eV. An edge lies between the mesh's points, where the correction is interpolated. The numerical error is about ±0.06 eV, mostly from the basis.", "The gap with spin–orbit coupling isn't given as a value. The coupling leaves r²SCAN with little or no gap. Adding its shifts all the same would leave 0.54 eV, which may be far out."]}, "run_times": {"this_property": ["G₀W₀@HSE06 quasiparticle energies with their ground state, 2 runs (8 atoms, 502 bands, 100 eV screening cutoff): 26 s (4 k-points) and 92 s (32 k-points) on 4 vCPUs (Intel Xeon).", "G₀W₀@HSE06 quasiparticle energies with their ground state, 3 runs (8 atoms, 4 k-points): from 30 s (550 bands, 105 eV screening cutoff) to 2.9 min (1,970 bands, 260 eV screening cutoff) on 16 vCPUs (Intel Xeon), summing to 4.4 min.", "r²SCAN+rVV10 single point with band energies, 2 runs (8 atoms, 147 k-points): 8 s (bands at 2 k-points) and 15 s (bands at 11 k-points) on 4 vCPUs (Intel Xeon).", "G₀W₀@HSE06 quasiparticle energies with their ground state (8 atoms, 256 k-points, 502 bands, 100 eV screening cutoff): 7.7 min on 16 vCPUs (Intel Xeon).", "r²SCAN+rVV10 single point with band energies (8 atoms, 147 k-points, bands at 24 k-points): 14 s on 4 vCPUs (Intel Xeon).", "r²SCAN single point, 2 runs (8 atoms): 8 s (75 k-points) and 10 s (200 k-points) on 4 vCPUs (AMD EPYC).", "r²SCAN single point with band energies, 3 runs (8 atoms, 147 k-points): from 7 s (bands at 6 k-points) to 15 s (bands at 70 k-points) on 4 vCPUs (AMD EPYC), summing to 34 s.", "r²SCAN+SOC single point with band energies (8 atoms, 75 k-points, with a search for the band edges over many further k-points): 11 s on 16 vCPUs (Intel Xeon).", "r²SCAN single point with band energies (8 atoms, 147 k-points, bands at 2 k-points): 9 s on 4 vCPUs (Intel Xeon).", "Together these used 3.5 vCPU-hours."]}}